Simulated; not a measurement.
{"formula": "Li5PuO5", "space_group": "C2/m", "property": "refractive index and optical absorption", "method": {"name": "r²SCAN by independent particles, moved to HSE06's gap, without excitons, local fields, phonons or spin–orbit coupling", "program": "dft", "known_error": "We have no test on magnets, and in our tests on 54 other crystals with direct gaps over 1.2 eV, it missed the refractive index measured below the gap by 3% on average."}, "notes": ["Spin–orbit coupling, which is left out, splits a partly filled f shell, and may change the gap and this spectrum markedly.", "The onsets share the error of HSE06's gap. We have no test on such magnets, and in our tests on four magnetic dioxides of actinides HSE06 missed the measured gap by 0.3 eV on average.", "The remaining notes are on the crystal's structure and ground state.", "A partly filled 5f shell has several states in r²SCAN, and a calculation can end in one that is up to 0.1 eV per atom above the lowest, with another gap and another ranking of the magnetic orders.", "r²SCAN puts the filled 5f levels of plutonium too high and the empty ones too low, so the real gap may be much wider than r²SCAN's, as it was by 1.5 to 2 eV in our tests of three dioxides.", "r²SCAN can choose the wrong magnetic order, or give one to a crystal that really has none."], "caution": "Some of these results are doubtful; see the notes after them.", "structure": {"cell": {"a": 9.888, "b": 4.33, "c": 6, "beta": 111.04}, "sites": [["Li", "2a", 0, 0, 0], ["Li", "4i", 0.287, 0, 0.1601], ["Li", "4i", 0.3138, 0, 0.6376], ["Pu", "2c", 0, 0, 0.5], ["O", "2d", 0, 0.5, 0.5], ["O", "4i", 0.149, 0, 0.3185], ["O", "4i", 0.1709, 0, 0.824]], "relaxed_in": "r²SCAN", "starting_structure": "a calculated one from the Alexandria database"}, "values": {"refractive_index_at_long_wavelengths": 1.86, "electronic_permittivity": 3.45, "refractive_index_at_589_nm": 1.9, "refractive_index_at_589_nm_by_polarisation": {"at 5° from b": 1.87, "at 28° from c": 1.89, "at 49° from a": 1.94}, "birefringence_at_long_wavelengths": 0.063, "birefringence_at_589_nm": 0.07, "abbe_number": 28, "onset_of_direct_absorption_at_1_per_μm_eV": 3.14, "onset_above_band_gap_eV": 0.06, "onset_of_direct_absorption_at_10_per_μm_eV": 5.01, "direct_absorption_at_589_nm_per_μm": 0, "efficiency_of_an_ideal_solar_cell_0.5_μm_thick_by_direct_absorption_percent": 1.7}, "ground_state": {"method": "r²SCAN", "program": "dft", "energy_above_hull_meV_per_atom": 17, "magnetic_order": "antiferromagnetic"}, "notes_on_the_results": {"notes": ["Every transition is moved up by 1.79 eV, which makes the least direct gap 3.08 eV, as in HSE06. That is also its band gap.", "The transition across r²SCAN's least direct gap is forbidden or nearly so: its Kane energy 2|p|²/m is under 0.01 eV. No transition at that point up to 3.0 eV higher has a mean Kane energy of 1 eV.", "Some polarisation reaches 1 per μm at 3.11 eV, but from 3.42 to 3.66 eV none does, and only at 3.90 eV do they all. The first polarisation lies at 23° from a and the last at 40° from c, 77° apart. In between, the strongest absorption falls back to 0.00 per μm, at 3.54 eV.", "Up to 10 eV, the mean ε₂, smoothed by 0.1 eV, has peaks of 1.6 at 5.8 eV, 4.2 at 7.2 eV, 4.6 at 7.9 eV and 4.6 at 8.5 eV.", "Sunlight (AM1.5G) offers 1.4 mA/cm² above the band gap of 3.08 eV, of which a film 500 nm thick on a mirror, with no reflection at its front, absorbs 0.7. With only the radiative loss of a perfect absorber with that gap, a film's efficiency would be 1.7%. That is as uncertain as the absorption near the edge.", "The shift exceeds the gap that it corrects, so the strength of the absorption near the edge is uncertain. Where that absorption is strong, the index is uncertain too, even at long wavelengths. In a magnet one shift for all transitions is crude, and those within an ion's own shell, which colour many such crystals, are missing. With Pu, spin–orbit coupling could lower the edge by anything from almost nothing to about 1.2 eV, and no value from this spectrum is corrected for that. If p, d or f levels of Pu form a band edge, spin–orbit coupling mixes them, which can brighten a weak or forbidden transition, though not one that parity forbids, and can shrink the spread between polarisations. r²SCAN misplaces the f levels of Pu, so the transitions from or to them are unreliable.", "A weaker band lies below the main absorption, and the onset at 1 per μm may be either's.", "The remaining notes are on the crystal's structure and ground state.", "The ground state's moments on plutonium are the spins alone, without the orbital moments that spin–orbit coupling brings. The real moments on plutonium, and their order, may be quite different, or they may vanish."]}, "run_times": {"this_property": ["HSE06 single point, 2 runs (22 atoms, 32 k-points, spin-polarised): 3.1 to 7.9 min each on 16 vCPUs.", "PBEsol+U single point, 2 runs (22 atoms, 12 k-points, spin-polarised): 7 to 8 s each on 4 vCPUs (AMD EPYC).", "PBEsol+U search for the lowest filling of the orbitals (22 atoms, 12 k-points, spin-polarised, light settings): 28 s on 4 vCPUs (AMD EPYC).", "r²SCAN single point with independent-particle optics, 2 runs (22 atoms, 168 k-points, spin-polarised): 78 s (1 k-point for the optics, 52 empty bands) and 14 min (81 empty bands, k·p interpolation between the k-points) on 16 vCPUs (AMD EPYC).", "Together these used 7.0 vCPU-hours."]}}